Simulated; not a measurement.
{"formula": "ScAlWO6", "space_group": "P-31c", "property": "orbital make-up of the electronic states", "method": {"name": "r²SCAN, with Löwdin's projections of the states", "program": "our DFT code", "known_error": "In our tests on 61 crystals, our DFT code and VASP agreed within 0.05 eV on a centre and 1 point on a share nine times in ten, but another choice of orbitals often changes a share by 10 to 60% of itself, and typically moves a centre by 0.1 eV, or by 0.3 for an early metal's d and 0.7 for a metal's p."}, "notes": ["Our DFT code projects the states on free atoms' orbitals, made orthogonal by Löwdin's method, and our own script averages over energy, so counts and shares are approximate.", "A shell's centre is the mean energy of the middle 80% of its filled states, over all its element's atoms, and its marks are the means around their 10% and 90% points. Its count includes its share of the bonds, so a formally empty shell has one too.", "What a shell has below the lowest energy that is counted, as in the 2s bands of N, O and F, is left out, so its count can be short.", "Energies are from the valence-band top, and states are counted down to −12 eV. A shell may have gaps between its marks, so its centre is a mean and needn't be a level. Weight in a distant band can pull a mark far out, and the centre too.", "The shares of the highest filled and the lowest empty state are means over any states that are degenerate with them. Those within 0.3 eV can differ, since a flatter band nearby can outweigh that state.", "The rest of the states lies in shells that aren't named, such as most elements' outer s, or in no orbital, as between the atoms. Most metals' empty p shells aren't projected on, so their neighbours' counts and shares take in part of that weight.", "The d shell of Sc is wide enough to take in part of the neighbours' states, so its weight in the filled states can be too high.", "These states are calculated without spin–orbit coupling, which would split W 5d.", "The remaining notes are on the crystal's structure and ground state.", "In a wide-gap oxide of Ti, V, Nb, Ta, Mo or W, the gap in r²SCAN is typically 0 to 15% below the measured edge of absorption, by our tests."], "structure": {"cell": {"a": 4.943, "c": 9.129}, "sites": [["Sc", "2b", 0, 0, 0], ["Al", "2c", "1/3", "2/3", 0.25], ["W", "2d", "2/3", "1/3", 0.25], ["O", "12i", 0.0024, 0.3542, 0.1363]], "relaxed_in": "r²SCAN", "starting_structure": "a calculated one from the Alexandria database"}, "values": {"filled_shells": {"Sc 3d": {"electrons_per_atom": 1.0, "centre_eV": -2.83, "lower_mark_eV": -5.0, "upper_mark_eV": -0.8}, "Al 3p": {"electrons_per_atom": 0.6, "centre_eV": -3.92, "lower_mark_eV": -5.3, "upper_mark_eV": -1.6}, "W 5d": {"electrons_per_atom": 3.0, "centre_eV": -4.36, "lower_mark_eV": -5.6, "upper_mark_eV": -1.8}, "O 2p": {"electrons_per_atom": 5.0, "centre_eV": -2.36, "lower_mark_eV": -5.0, "upper_mark_eV": -0.5}}, "shares_within_0.3_eV_of_the_valence_band_top_percent": {"O 2p": 96, "Sc 3d": 2, "W 5d": 1, "the rest": 1}, "shares_within_0.3_eV_of_the_conduction_band_bottom_percent": {"W 5d": 62, "O 2p": 18, "Sc 3d": 15, "Al 3p": 1, "the rest": 5}, "shares_of_the_highest_filled_state_percent": {"O 2p": 98, "Sc 3d": 1, "the rest": 1}, "shares_of_the_lowest_empty_state_percent": {"W 5d": 66, "Sc 3d": 17, "O 2p": 12, "the rest": 5}}, "ground_state": {"method": "r²SCAN", "program": "our DFT code", "energy_above_hull_meV_per_atom": 44, "magnetic_order": "none"}, "run_times": {"this_property": ["Our DFT code, r²SCAN single point with density of states (18 atoms, 108 k-points, 1,014-point k-mesh for the density of states): 14 s on 16 vCPUs (AMD EPYC)."]}}